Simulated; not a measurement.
{"formula": "MgCoIn2", "space_group": "Imm2", "property": "orbital make-up of the electronic states", "method": {"name": "r²SCAN, with Löwdin's projections of the states", "program": "our DFT code", "known_error": "In our tests on 61 crystals, our DFT code and VASP agreed within 0.05 eV on a centre and 1 point on a share nine times in ten, but another choice of orbitals often changes a share by 10 to 60% of itself, and typically moves a centre by 0.1 eV, or by 0.3 for an early metal's d and 0.7 for a metal's p."}, "notes": ["Our DFT code projects the states on free atoms' orbitals, made orthogonal by Löwdin's method, and our own script averages over energy, so counts and shares are approximate.", "A shell's centre is the mean energy of the middle 80% of its filled states, over all its element's atoms, and its marks are the means around their 10% and 90% points. Its count includes its share of the bonds, so a formally empty shell has one too.", "Energies are from the Fermi level, and states are counted down to −12 eV, or −17 for In 5s and In 5p. A shell may have gaps between its marks, so its centre is a mean and needn't be a level. Weight in a distant band can pull a mark far out, and the centre too.", "Densities of states are of both spins, and are converged to about 5%, except beside narrow peaks and in dips. Those at the Fermi level are averaged over about 0.1 eV, so beside a steep edge they take in its tail.", "The rest of the states lies in shells that aren't named, such as most elements' outer s, or in no orbital, as between the atoms. Most metals' empty p shells aren't projected on, so their neighbours' counts and shares take in part of that weight.", "These states are calculated without spin–orbit coupling, which would split In 5p.", "The remaining notes are on the crystal's structure and ground state.", "r²SCAN puts the magnetic metals Cr, Fe and Co too low in energy beside many of their compounds, so one that has been made can seem unstable, most of all where that element is among its competing phases.", "r²SCAN can give a metal moments that are too large, or that the real one lacks, and can choose the wrong order."], "structure": {"cell": {"a": 2.898, "b": 4.323, "c": 13.061}, "sites": [["Mg", "2a", 0, 0, 0], ["Co", "2b", 0, 0.5, 0.3194], ["In", "2a", 0, 0, 0.6382], ["In", "2b", 0, 0.5, 0.8243]], "relaxed_in": "r²SCAN", "starting_structure": "a calculated one from the Alexandria database"}, "values": {"filled_shells": {"Co 3d": {"electrons_per_atom": 8.0, "centre_eV": -1.71, "lower_mark_eV": -3.1, "upper_mark_eV": -0.5}, "In 5s": {"electrons_per_atom": 1.2, "centre_eV": -5.71, "lower_mark_eV": -8.6, "upper_mark_eV": -2.1}, "In 5p": {"electrons_per_atom": 2.4, "centre_eV": -3.01, "lower_mark_eV": -6.9, "upper_mark_eV": -0.6}}, "states_at_the_fermi_level_per_eV_per_atom": 0.46, "mean_states_per_eV_per_atom_in_ranges_from_the_fermi_level": {"−1.5 to 0 eV": 0.86, "−0.3 to 0 eV": 0.58, "0 to 0.3 eV": 0.36, "0 to 1.5 eV": 0.42}, "shares_at_the_fermi_level_percent": {"Co 3d": 46, "In 5p": 39, "In 5s": 5, "the rest": 10}, "states_at_the_fermi_level_per_eV_per_atom_of_its_element": {"Co 3d": 0.85, "In 5s": 0.047, "In 5p": 0.35}}, "ground_state": {"method": "r²SCAN", "program": "our DFT code", "energy_above_hull_meV_per_atom": 130, "magnetic_order": "antiferromagnetic"}, "notes_on_the_results": {"notes": ["Within 1.5 eV of the Fermi level the density of states, per eV and atom and averaged over about 0.1 eV, is highest (1.13) at −1.45 eV. Within 1.5 eV of the Fermi level it is lowest (0.30) at +0.40 eV."]}, "run_times": {"this_property": ["Our DFT code, r²SCAN single point with density of states (8 atoms, 845 k-points, 4,232-point k-mesh for the density of states, spin-polarised): 3.2 min on 16 vCPUs (Intel Xeon)."]}}